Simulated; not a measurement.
{"material": "amorphous Ba₀.₇Mg₀.₃O₁ on 4H-SiC", "family": "amorphous insulators on GaN and silicon carbide", "design": {"channel": "4H-SiC", "host": "Ba", "guest": "Mg", "share": 0.3, "nitrogen": 0}, "what": "one cell of amorphous Ba₀.₇Mg₀.₃O₁", "formula": "Ba35Mg15O50", "method": "Quenched from the melt with the learned potential PET-MAD, which also gave the vibrations, and relaxed with its cell in r²SCAN (our DFT code). The gap with vibrations is from one snapshot, so its difference from the gap at rest is noisy. A gap is at Γ. It passes over one filled level for every 20 anions, and up to as many empty ones that are spread over fewer than ten atoms. Our DFT code is version 0.2.0, and VASP is version 6.6.1, in our patched build r10. PET-MAD gives forces in two ways, as the gradient of its energy and by a quicker direct prediction, which needn't agree with it. This cell was quenched with the gradient, and the glasses in the method's own check against measurements with the direct forces. The optical permittivity is from r²SCAN in VASP.", "check_against_measurements": {"summary": "Barriers for holes were compared with 18 photoemission values from three groups, mostly of simple oxides on GaN. A change of insulator within one group's values was 0.63 eV off, against 1.03 eV for predicting no change, but among the metal oxides alone it was hardly better than predicting no change. Barriers for electrons failed the same check (1.6 eV off, no better than no change), and oxynitrides, the interface's own dipole and the other properties are unchecked.", "properties": {"barrier for holes": {"bar": "missed, with an error in a change of 0.63 eV, where 0.5 was allowed and predicting no change gives 1.03", "least_change_taken_as_resolved": "0.65 eV"}}, "failed": {"barrier for electrons": "an error in a change of 1.63 eV, against a bar of 0.50 and 1.60 for predicting no change"}}, "known_limit": "Against 12 measured cases on GaN and SiC, ten of this method's conduction edges were within about 0.8 eV, as often high as low. MgO's was about 3 eV too low, and that of an oxide of Al and Ti 1.5 eV too high. So a change in the barrier for electrons between insulators was no better than predicting none.", "caveats": ["By our own rule, a cell is partly crystallised if its cations' strongest Bragg peak is over half a perfect crystal's. Glassy ones have 0.15 to 0.4 of it, and some lie between.", "The hybrid's gaps of these glasses can miss those of real films by about 2 eV either way. Silica's is 9.9 eV against a measured 8.9 (Afanas'ev and Stesmans, 2000), and MgO's barriers on GaN are 2.3 eV for holes and 0.1 for electrons, against a measured 1.2 and 2.8 (Supardan and colleagues, 2019)."], "quench_ps": 13.8, "partly_crystallised": false, "density_g_cm3": 4.822, "optical_permittivity_zz": 3.53, "gap_ev": {"r2scan": 2.514, "hse06": 3.374, "dielectric_dependent_pbe0": 4.361, "dielectric_dependent_pbe0_with_vibrations": 4.184}, "cations": {"Ba": {"anions_around": 5.057, "median_bond_angstrom": 2.677}, "Mg": {"anions_around": 3.933, "median_bond_angstrom": 1.973}}, "largest_force_left_ev_angstrom": 0.023, "structure_from_learned_potential": {"lattice_angstrom": [[12.722, 0.0, 0.0], [0.0, 12.722, 0.0], [0.0, 0.0, 12.722]], "sites_fractional": [["Ba", 0.7694, 0.4833, 0.6646], ["Mg", 0.9256, 0.0268, 0.01], ["O", 0.1853, 0.1371, 0.3936], ["Ba", 0.6097, 0.1635, 0.8494], ["Ba", 0.9156, 0.9062, 0.227], ["O", 0.373, 0.6325, 0.3453], ["Ba", 0.7572, 0.4664, 0.1053], ["Ba", 0.6219, 0.8916, 0.6752], ["O", 0.799, 0.6369, 0.2105], ["O", 0.5613, 0.5401, 0.516], ["Ba", 0.4897, 0.321, 0.1259], ["O", 0.0343, 0.0504, 0.9043], ["Mg", 0.8431, 0.8026, 0.9377], ["Ba", 0.2284, 0.286, 0.5105], ["O", 0.2517, 0.4214, 0.789], ["Mg", 0.1229, 0.3595, 0.0193], ["O", 0.4192, 0.7581, 0.0537], ["Ba", 0.1959, 0.0065, 0.6247], ["Mg", 0.3919, 0.7268, 0.7447], ["O", 0.8067, 0.4675, 0.8989], ["Ba", 0.8707, 0.271, 0.9102], ["Ba", 0.5651, 0.7321, 0.9215], ["Mg", 0.2006, 0.9913, 0.3515], ["O", 0.4919, 0.9992, 0.5021], ["O", 0.604, 0.4178, 0.2515], ["O", 0.9366, 0.7144, 0.8568], ["O", 0.5553, 0.994, 0.9512], ["O", 0.8387, 0.2248, 0.7222], ["Ba", 0.2645, 0.7734, 0.2189], ["O", 0.3201, 0.468, 0.5276], ["Ba", 0.413, 0.1221, 0.356], ["O", 0.6809, 0.6792, 0.6706], ["Ba", 0.2006, 0.1565, 0.8762], ["O", 0.6459, 0.1065, 0.6302], ["Ba", 0.4177, 0.3703, 0.6858], ["Ba", 0.3069, 0.5532, 0.9457], ["Ba", 0.7067, 0.6906, 0.4371], ["Ba", 0.1713, 0.0032, 0.0957], ["Mg", 0.5438, 0.6207, 0.6472], ["Ba", 0.1864, 0.5244, 0.3541], ["O", 0.7159, 0.8199, 0.0348], ["O", 0.7632, 0.3235, 0.5136], ["Ba", 0.8694, 0.7564, 0.6662], ["Ba", 0.9898, 0.5283, 0.8629], ["Ba", 0.407, 0.8317, 0.4446], ["Ba", 0.5758, 0.3598, 0.4412], ["O", 0.2658, 0.723, 0.8296], ["O", 0.7886, 0.0787, 0.9588], ["O", 0.6384, 0.2941, 0.0074], ["O", 0.4132, 0.6951, 0.5938], ["O", 0.7663, 0.8845, 0.8242], ["O", 0.9289, 0.0817, 0.1548], ["O", 0.1208, 0.5079, 0.0343], ["O", 0.2925, 0.9664, 0.9291], ["O", 0.4278, 0.2315, 0.531], ["O", 0.0329, 0.9107, 0.6621], ["O", 0.1118, 0.6174, 0.514], ["Ba", 0.6788, 0.0296, 0.4385], ["Ba", 0.09, 0.8464, 0.8647], ["Mg", 0.1217, 0.35, 0.753], ["O", 0.1725, 0.2352, 0.0877], ["Ba", 0.962, 0.2605, 0.5725], ["O", 0.0988, 0.677, 0.2793], ["O", 0.5888, 0.1047, 0.2613], ["O", 0.7608, 0.8629, 0.5111], ["Mg", 0.3069, 0.8119, 0.958], ["Mg", 0.4288, 0.9812, 0.8568], ["Mg", 0.005, 0.5145, 0.5358], ["O", 0.6069, 0.7904, 0.2646], ["Mg", 0.4882, 0.1121, 0.6119], ["Mg", 0.7015, 0.9528, 0.9491], ["O", 0.3278, 0.9685, 0.257], ["O", 0.1405, 0.2133, 0.6774], ["O", 0.9407, 0.8741, 0.0349], ["O", 0.0233, 0.4414, 0.6715], ["O", 0.4674, 0.8449, 0.7952], ["O", 0.0262, 0.3976, 0.4291], ["O", 0.1798, 0.7905, 0.0449], ["Ba", 0.2211, 0.5842, 0.6652], ["Ba", 0.8453, 0.4435, 0.3562], ["O", 0.6175, 0.3409, 0.7182], ["O", 0.8732, 0.3337, 0.1874], ["Mg", 0.4137, 0.5785, 0.4827], ["O", 0.4723, 0.5915, 0.7828], ["Ba", 0.8948, 0.0318, 0.7525], ["O", 0.8671, 0.5818, 0.5193], ["Ba", 0.7425, 0.1758, 0.1481], ["Ba", 0.5098, 0.6063, 0.2094], ["Ba", 0.0428, 0.2221, 0.2394], ["Ba", 0.5085, 0.9347, 0.1458], ["O", 0.0933, 0.9261, 0.2678], ["O", 0.4783, 0.4924, 0.0393], ["O", 0.0592, 0.3209, 0.8893], ["O", 0.2238, 0.8949, 0.4688], ["Ba", 0.6064, 0.4579, 0.8827], ["Mg", 0.7114, 0.2435, 0.6389], ["O", 0.4301, 0.0998, 0.7559], ["Ba", 0.023, 0.6682, 0.1057], ["Ba", 0.0571, 0.7871, 0.4465], ["Mg", 0.7171, 0.7539, 0.1695]]}, "structure_after_r2scan": {"lattice_angstrom": [[12.409, 0.549, 0.171], [0.549, 13.206, 0.16], [0.171, 0.16, 12.574]], "sites_fractional": [["Ba", 0.7658, 0.4503, 0.6818], ["Mg", 0.9193, 0.0148, 0.0059], ["O", 0.1939, 0.1365, 0.4188], ["Ba", 0.6014, 0.1589, 0.8595], ["Ba", 0.9344, 0.8966, 0.2399], ["O", 0.3438, 0.6432, 0.3467], ["Ba", 0.7362, 0.4434, 0.1114], ["Ba", 0.5975, 0.9066, 0.6944], ["O", 0.7892, 0.611, 0.1927], ["O", 0.5639, 0.5665, 0.47], ["Ba", 0.4601, 0.3423, 0.1282], ["O", 0.0176, 0.0626, 0.8947], ["Mg", 0.8515, 0.7993, 0.9241], ["Ba", 0.2299, 0.3087, 0.4789], ["O", 0.2411, 0.449, 0.8027], ["Mg", 0.1205, 0.3494, 0.0287], ["O", 0.4286, 0.7644, 0.068], ["Ba", 0.2432, 0.0267, 0.6072], ["Mg", 0.418, 0.7167, 0.7455], ["O", 0.7823, 0.4487, 0.9021], ["Ba", 0.8756, 0.2494, 0.9158], ["Ba", 0.5753, 0.7099, 0.9373], ["Mg", 0.2177, 0.0036, 0.3533], ["O", 0.4887, 0.9985, 0.5122], ["O", 0.5787, 0.4006, 0.2575], ["O", 0.9449, 0.7051, 0.8412], ["O", 0.5478, 0.9932, 0.947], ["O", 0.84, 0.2209, 0.725], ["Ba", 0.2551, 0.7907, 0.22], ["O", 0.3283, 0.4706, 0.5346], ["Ba", 0.4316, 0.1167, 0.3543], ["O", 0.6435, 0.7692, 0.5667], ["Ba", 0.1832, 0.1472, 0.8592], ["O", 0.6583, 0.0971, 0.6296], ["Ba", 0.387, 0.339, 0.6923], ["Ba", 0.2797, 0.5664, 0.9731], ["Ba", 0.7515, 0.6992, 0.4076], ["Ba", 0.183, 0.027, 0.0982], ["Mg", 0.567, 0.6477, 0.6002], ["Ba", 0.1534, 0.5681, 0.3686], ["O", 0.7206, 0.8105, 0.0252], ["O", 0.7681, 0.3189, 0.5191], ["Ba", 0.8633, 0.7417, 0.6521], ["Ba", 0.9654, 0.5185, 0.8836], ["Ba", 0.4441, 0.8253, 0.442], ["Ba", 0.5644, 0.3727, 0.457], ["O", 0.2879, 0.7063, 0.8317], ["O", 0.7749, 0.067, 0.955], ["O", 0.6113, 0.2852, 0.0127], ["O", 0.404, 0.6907, 0.5942], ["O", 0.7678, 0.879, 0.8124], ["O", 0.9265, 0.076, 0.1444], ["O", 0.1046, 0.4923, 0.0539], ["O", 0.2782, 0.9539, 0.9296], ["O", 0.4311, 0.2308, 0.5228], ["O", 0.065, 0.9367, 0.662], ["O", 0.0678, 0.6403, 0.544], ["Ba", 0.696, 0.9937, 0.4453], ["Ba", 0.1014, 0.8478, 0.86], ["Mg", 0.1242, 0.3689, 0.7613], ["O", 0.1704, 0.2236, 0.0958], ["Ba", 0.9799, 0.262, 0.5863], ["O", 0.0707, 0.7203, 0.277], ["O", 0.6149, 0.0639, 0.2739], ["O", 0.8576, 0.8607, 0.4451], ["Mg", 0.3228, 0.8025, 0.9542], ["Mg", 0.4195, 0.9757, 0.8636], ["Mg", 0.9881, 0.5194, 0.5595], ["O", 0.6102, 0.7787, 0.264], ["Mg", 0.4969, 0.1146, 0.6081], ["Mg", 0.6984, 0.9439, 0.9439], ["O", 0.336, 0.9869, 0.2427], ["O", 0.176, 0.2517, 0.6733], ["O", 0.9462, 0.8667, 0.0166], ["O", 0.9963, 0.4385, 0.6922], ["O", 0.4589, 0.834, 0.8199], ["O", 0.0273, 0.415, 0.4475], ["O", 0.1906, 0.7496, 0.0374], ["Ba", 0.2204, 0.6019, 0.6732], ["Ba", 0.839, 0.4313, 0.3674], ["O", 0.5964, 0.3221, 0.7112], ["O", 0.8604, 0.3139, 0.2075], ["Mg", 0.403, 0.586, 0.4816], ["O", 0.5563, 0.6166, 0.7549], ["Ba", 0.8888, 0.0238, 0.7404], ["O", 0.8371, 0.5718, 0.5501], ["Ba", 0.7311, 0.1653, 0.1535], ["Ba", 0.5101, 0.6055, 0.2306], ["Ba", 0.0268, 0.1962, 0.2475], ["Ba", 0.5146, 0.9264, 0.144], ["O", 0.1012, 0.9595, 0.2762], ["O", 0.4798, 0.5088, 0.0431], ["O", 0.0614, 0.3175, 0.895], ["O", 0.2552, 0.9039, 0.4635], ["Ba", 0.5804, 0.4454, 0.8747], ["Mg", 0.7108, 0.2313, 0.6362], ["O", 0.4226, 0.0849, 0.7487], ["Ba", 0.0153, 0.6712, 0.102], ["Ba", 0.0697, 0.8342, 0.482], ["Mg", 0.7184, 0.7398, 0.1584]]}, "run_times": ["r²SCAN and HSE06 on the channel's crystal in our DFT code (8 atoms): 8 s on 16 vCPUs (Intel Xeon).", "melt and quench of the insulator on the channel with PET-MAD, 10 runs (272 atoms): 622 to 1,940 s each on 16 vCPUs (AMD EPYC, Intel Xeon).", "r²SCAN relaxation of the stack in our DFT code, 10 runs (368 atoms): 231 to 931 s each on 16 vCPUs (AMD EPYC, Intel Xeon).", "melt, quench and vibrations of the glass with PET-MAD, on its energy's gradient, 6 runs (100 atoms): 2,851 to 3,107 s each on 4 vCPUs (AMD EPYC).", "r²SCAN relaxation of the glass in our DFT code, 6 runs (100 atoms): 219 to 589 s each on 16 vCPUs (AMD EPYC).", "levels of the glass in our DFT code, once with HSE06 and twice with dielectric-dependent PBE0, 6 runs (100 atoms): 309 to 844 s each on 16 vCPUs (AMD EPYC, Intel Xeon)."]}